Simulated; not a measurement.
{"formula": "Na2Cu2MnS4", "space_group": "C2/m", "property": "plasma frequency and Fermi velocity", "method": {"name": "r²SCAN", "program": "The DFT code and BoltzTraP2 26.3.1", "known_error": "In our tests on 28 metals, its plasma frequencies missed the measured ones by 13% in the median and were mostly too high, most of all in the magnets Fe and FeSn, at 1.7 and 2.6 times the measured."}, "notes": ["BoltzTraP2 interpolated the bands from 974 irreducible k-points. The sums over the Fermi surface are at 300 K, without spin–orbit coupling, averaged over magnetic domains. The plasma frequency is Drude's, unscreened. All electrons are taken to have one mean free path λ, which isn't calculated. Correlations that make electrons heavier are left out.", "These are the figures of the magnetic order that is given, and can change much with that order.", "The remaining notes are on the crystal's structure and ground state.", "r²SCAN can give a metal moments that are too large, or that the real one lacks, and can choose the wrong order."], "caution": "The crystal's structure or ground state is in some doubt; see the notes after the results.", "values": {"plasma_frequency_eV": 1.54, "rms_fermi_velocity_1e5_m_per_s": 1.91, "resistivity_times_mean_free_path_1e-16_ohm_m2": 43.9, "lowest_plasma_frequency_eV": 0.45, "highest_plasma_frequency_eV": 2.01, "resistivity_times_mean_free_path_along_best_axis_1e-16_ohm_m2": 28.0, "resistivity_times_mean_free_path_along_worst_axis_1e-16_ohm_m2": 384}, "structure": {"cell": {"a": 14.225, "b": 3.542, "c": 6.842, "beta": 111.16}, "sites": [["Na", "4i", 0.133, 0, 0.5423], ["Cu", "4i", 0.3179, 0, 0.0143], ["Mn", "2a", 0, 0, 0], ["S", "4i", 0.2108, 0, 0.2087], ["S", "4i", 0.4857, 0, 0.2252]], "relaxed_in": "r²SCAN", "starting_structure": "a calculated one from the Alexandria database"}, "ground_state": {"method": "r²SCAN", "program": "dft", "energy_above_hull_meV_per_atom": 43, "magnetic_order": "antiferromagnetic"}, "notes_on_the_results": {"notes": ["The plasma frequency is 2.01 eV along b, 1.68 along a and 0.45 normal to the ab plane, with a root mean square of 1.54. On their own k-mesh, these sums have 0.44 states per eV and atom at the Fermi level.", "The resistivity times λ is 28.0 × 10⁻¹⁶ Ω m² along b, 33.3 along a and 384 normal to the ab plane, with a harmonic mean of 43.9.", "The remaining notes are on the crystal's structure and ground state.", "Against the structure on which the magnetic orders were first compared, the lowest one's relaxation strains the crystal by up to 1.0%."]}, "run_times": {"this_property": ["r²SCAN single point with band energies, 7 runs (18 atoms, 384 k-points, spin-polarised): from 73 s (bands at 128 k-points) to 3.0 min (bands at 325 k-points) on 16 vCPUs (Intel Xeon), summing to 15 min.", "BoltzTraP2, band interpolation and Boltzmann transport, 3 runs (18 atoms, 12 bands): from 3 s (128 irreducible k-points) to 6 s (974 irreducible k-points) on 4 vCPUs (Intel Xeon), summing to 12 s.", "Together these used 4.0 vCPU-hours."]}}